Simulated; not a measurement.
{"formula": "In2TiF6", "space_group": "C2/m", "property": "effective masses", "method": {"name": "r²SCAN+U+rVV10 without spin–orbit coupling or phonons, as the bare bands' conductivity masses, averaged over each edge's carriers at 300 K", "program": "The DFT code and BoltzTraP2 26.3.1", "known_error": "We have no test on bands as narrow as its electrons', whose masses depend strongly on the functional and the U, and whose real carriers often hop as small polarons."}, "notes": ["The layers lie in the ab plane.", "A carrier's mass is the harmonic mean over directions.", "The distance to the next band is the least at one k-point, among the states within 0.1 eV of the edge.", "Coordinates of k are in the reciprocal axes of the conventional cell.", "The remaining notes are on the crystal's structure and ground state.", "In our tests on five chlorides and bromides, the gap in r²SCAN with a U was up to 1.5 eV too narrow. We have tested no fluoride, whose gap may be several eV too narrow."], "structure": {"cell": {"a": 6.455, "b": 7.34, "c": 6.863, "beta": 110.77}, "sites": [["In", "4i", 0.3517, 0, 0.673], ["Ti", "2a", 0, 0, 0], ["F", "4i", 0.3006, 0, 0.018], ["F", "8j", 0.0617, 0.1777, 0.2073]], "relaxed_in": "r²SCAN+U+rVV10 (U = 1.4 eV on Ti)", "starting_structure": "a calculated one from the Alexandria database"}, "values": {"electron_mass_mₑ": 3.4, "electron_masses_by_direction_mₑ": {"at 14° from [10−1]": 1.7, "along b": 5.8, "at 10° from [101]": 9.1}, "electron_mass_within_layers_mₑ": 2.8, "electron_density_of_states_mass_mₑ": 3.2, "effective_density_of_conduction_states_at_300_K_per_cm3": 1.5e+20, "conduction_bottom_at": "zone-boundary point k = (0, 1, 0)", "distance_to_the_next_conduction_band_eV": 0.11, "hole_mass_mₑ": 0.73, "hole_masses_by_direction_mₑ": {"at 8° from the normal to the ab plane": 0.56, "at 8° from a": 0.68, "along b": 1.2}, "hole_mass_within_layers_mₑ": 0.86, "hole_density_of_states_mass_mₑ": 0.73, "effective_density_of_valence_states_at_300_K_per_cm3": 1.6e+19, "valence_top_at": "Γ", "distance_to_the_next_valence_band_eV": 2.62}, "ground_state": {"method": "r²SCAN+U+rVV10", "program": "dft", "energy_above_hull_meV_per_atom": 29, "magnetic_order": "none"}, "notes_on_the_results": {"notes": ["The remaining notes are on the crystal's structure and ground state.", "An estimate puts this formula's other structure higher. It rests on a stored DFT result in the DFT code's r²SCAN+U, shifted by a fit to the scale of the DFT code's r²SCAN+U+rVV10. Only the shift depends on a structure that a learned potential relaxed."]}, "run_times": {"this_property": ["r²SCAN+U+rVV10 single point with band energies, 5 runs (9 atoms, 256 k-points): from 8 s (bands at 107 k-points) to 11 s (bands at 320 k-points) on 16 vCPUs (AMD EPYC), summing to 47 s.", "BoltzTraP2, band interpolation and Boltzmann transport (9 atoms, 4 bands, 581 irreducible k-points): 9 s on 4 vCPUs (AMD EPYC).", "Together these used 13 vCPU-minutes."]}}